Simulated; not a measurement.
{"formula": "LiSi2B", "space_group": "P4_2/nmc", "property": "spin–orbit splittings at the band edges", "method": {"name": "r²SCAN with spin–orbit coupling", "program": "dft", "known_error": "In our tests on 11 semiconductors with no atom heavier than tellurium, r²SCAN's split-off energies were typically 5% under the measured ones (in Carrier and Wei, arXiv:cond-mat/0403409), while its gaps are usually too narrow, and its spin splittings have had only one test against measurement (Sakano et al., arXiv:1205.3005)."}, "notes": ["The bands, and so the gap, were made self-consistent with spin–orbit coupling, with no atom moved.", "The crystal has an inversion, which with time reversal keeps every level twofold, so no band's spins are split.", "Coordinates of k are in the reciprocal axes of the conventional cell.", "The remaining notes are on the crystal's structure and ground state.", "The gap in r²SCAN is typically 20 to 30% too narrow, by our tests."], "values": {"r²SCAN_gap_without_the_coupling_eV": 1.3, "r²SCAN_gap_with_the_coupling_eV": 1.3, "valence_top_at": "Γ", "conduction_bottom_at": "near k = (0.44, 0, 0.25)", "valence_spin_splitting_meV": 0, "valence_spin_splitting_coefficient_α_eV_Å": 0, "conduction_spin_splitting_meV": 0, "conduction_spin_splitting_coefficient_α_eV_Å": 0}, "structure": {"origin_choice": 2, "cell": {"a": 6.821, "c": 8.825}, "sites": [["Li", "8g", 0.25, 0.5037, 0.077], ["Si", "8g", 0.25, 0.0692, 0.3639], ["Si", "8g", 0.25, 0.5668, 0.6203], ["B", "8f", 0.5083, 0.4917, 0.25]], "relaxed_in": "r²SCAN", "starting_structure": "a calculated one from the Materials Project"}, "ground_state": {"method": "r²SCAN", "program": "dft", "energy_above_hull_meV_per_atom": 5, "magnetic_order": "none"}, "notes_on_the_results": {"notes": ["Without the coupling, neither edge is a threefold level that lies clear of the other bands, so no split-off energy is given."]}, "run_times": {"this_property": ["r²SCAN+SOC single point with band energies (32 atoms, 36 k-points, with a search for the band edges over many further k-points): 16 s on 16 vCPUs (AMD EPYC)."]}}